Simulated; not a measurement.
{"formula": "Sr2Au4AlSn3", "space_group": "P-4m2", "property": "Bader charges", "method": {"name": "r²SCAN, with Bader's analysis of the density", "program": "our DFT code", "known_error": "In our tests on over 100 crystals, our DFT code's and VASP's mean charges of an element differed by 0.01 e in the median, and by about 0.3 e at most, in perchlorates, where our DFT code's match a calculation with all the electrons."}, "notes": ["Sites are numbered by element in the order of the structure's list, and are given only where an element's atoms differ by 0.05 e or more.", "A Bader charge is not an oxidation state: in a salt it's usually smaller, and in an alloy it also counts how the atoms share the space.", "Our own script averages the atoms' charges, and gives any maximum of the density on a bond between two like atoms of a non-metal or metalloid to those atoms.", "Electrons between the atoms, as in an electride, count as an atom's unless the density has a maximum there.", "The values leave out spin–orbit coupling."], "structure": {"cell": {"a": 4.605, "c": 11.305}, "sites": [["Sr", "2g", 0, 0.5, 0.2454], ["Au", "1a", 0, 0, 0], ["Au", "1b", 0.5, 0.5, 0], ["Au", "2g", 0, 0.5, 0.6254], ["Al", "1c", 0.5, 0.5, 0.5], ["Sn", "1d", 0, 0, 0.5], ["Sn", "2g", 0, 0.5, 0.8651]], "relaxed_in": "r²SCAN", "starting_structure": "a calculated one from the Alexandria database"}, "values": {"mean_charges_e": {"Sr": 1.43, "Au": -1.28, "Al": 1.37, "Sn": 0.3}, "charges_of_unlike_sites_e": {"Au1": -0.84, "Au2": -0.84, "Au3": -1.73, "Sn1": 0.37, "Sn2": 0.26}, "mean_basin_volumes_Å3": {"Sr": 19.9, "Au": 29.2, "Al": 12.5, "Sn": 23.6}}, "ground_state": {"method": "r²SCAN", "program": "our DFT code", "energy_above_hull_meV_per_atom": 23, "magnetic_order": "none"}, "run_times": {"this_property": ["Our DFT code, r²SCAN single point with Bader charges (10 atoms, 384 k-points): 42 s on 4 vCPUs (AMD EPYC)."]}}